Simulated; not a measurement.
{"formula": "LiOH·H2O", "space_group": "C2/m", "property": "electric field gradients and quadrupole couplings", "method": {"name": "r²SCAN+rVV10", "program": "dft", "known_error": "In our tests on 74 crystals, 83 quadrupole couplings of various elements lay typically 10% from the measured ones, and within 25% four times in five, though small ones can be far off."}, "notes": ["The gradients are for atoms at rest. Vzz is the tensor's principal value of largest size. A coupling is the size of eQVzz/h, for the isotope's tabulated quadrupole moment Q (Stone, IAEA, INDC(NDS)-0833, 2021). A site's number counts its element's sites in the structure's order.", "Our tests had no ²H. Where water or a CH₃, NH₃ or NH₄ group turns, a measured coupling is an average, and can be far smaller.", "The remaining notes are on the crystal's structure and ground state.", "The gap in r²SCAN+rVV10 is typically 20 to 30% too narrow, by our tests."], "caution": "Some of these results are doubtful; see the notes after them.", "structure": {"cell": {"a": 7.25, "b": 8.208, "c": 3.127, "beta": 109.18}, "sites": [["Li", "4g", 0, 0.1524, 0], ["O", "4h", 0, 0.2934, 0.5], ["O", "4i", 0.2158, 0, 0.0976], ["H", "4i", 0.2396, 0, 0.8108], ["H", "8j", 0.1127, 0.3686, 0.6457]], "relaxed_in": "r²SCAN+rVV10", "starting_structure": "a measured one from the Crystallography Open Database"}, "values": {"sites": {"Li": {"Vzz_1e21_V_per_m2": 0.069, "asymmetry": 0.7, "Vzz_axis": "at 44° to its shortest bond (to O)", "isotope": "7Li", "quadrupole_coupling_size_MHz": 0.067, "highest_NQR_line_MHz": 0.036}, "O1": {"Vzz_1e21_V_per_m2": -11.2, "asymmetry": 0.84, "isotope": "17O", "quadrupole_coupling_size_MHz": 6.92, "highest_NQR_line_MHz": 1.88}, "O2": {"Vzz_1e21_V_per_m2": 12.8, "asymmetry": 0.0, "isotope": "17O", "quadrupole_coupling_size_MHz": 7.94, "highest_NQR_line_MHz": 2.38}, "H1": {"Vzz_1e21_V_per_m2": 4.31, "asymmetry": 0.01, "isotope": "2H", "quadrupole_coupling_size_MHz": 0.298, "highest_NQR_line_MHz": 0.224}, "H2": {"Vzz_1e21_V_per_m2": 2.49, "asymmetry": 0.13, "isotope": "2H", "quadrupole_coupling_size_MHz": 0.172, "highest_NQR_line_MHz": 0.135}}}, "ground_state": {"method": "r²SCAN+rVV10", "program": "dft", "energy_above_hull_meV_per_atom": 0, "magnetic_order": "none"}, "notes_on_the_results": {"notes": ["Where the asymmetry is near 1, Vzz's sign and axis say little.", "The remaining notes are on the crystal's structure and ground state.", "Learned potentials relaxed some other structures of this formula and put them higher, and DFT didn't calculate them, so one may still be lower."]}, "run_times": {"this_property": ["r²SCAN+rVV10 single point with electric field gradients (12 atoms, 432 k-points): 4 s on 16 vCPUs (AMD EPYC)."]}}